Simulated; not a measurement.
{"step": "CH3CCH* → CH2CCH* + H*", "face": "CsCl-type RuSi(110)", "about": "Part of a network of reactions for the thermal atomic layer deposition of RuSi on itself. The slab was cut from the crystal at rev-vdW-DF2's lattice (a = 2.931 Å), and is 6.3 Å thick, with its lowest 50% of atoms held and Ru and Si outermost. In rev-vdW-DF2 it had the lowest surface energy of 8 endings of 5 low-index faces that aren't polar, each in its smallest cell, at chemical potentials midway between those of the film's equilibria with its two neighbouring solids. In rev-vdW-DF2's tests of this slab with Cl, CO and an adatom, a finer k-mesh than the energies' moved an energy of adsorption by up to 0.03 eV (1.5%), a wider cell (where the site was the same) by 0.02 eV (1.1%), and more held layers by 0.04 eV (2.2%), where the percentages are of those energies' mean size. The film is taken to be this form of the crystal, though it may grow in another, or be amorphous.", "method": "Plane-wave PAW DFT in our DFT code. rev-vdW-DF2 made the structures and vibrations, from starts that learned potentials proposed, and r²SCAN+rVV10, optB88-vdW and RPBE are single points on those structures. optB88-vdW is close kin to rev-vdW-DF2, so their agreement shows little, and RPBE has no dispersion, so it binds large fragments too weakly. A star marks what is adsorbed. Each fragment is alone in its cell on a clean face, where a film that grows is crowded and rough. Energies are electronic, with no zero-point energy unless they say so. The slab is Ru32Si32, with its lowest 32 atoms held, in a cell of 0.97 nm² by 22.5 Å, with a dipole correction. Its k-mesh is 2×2 shifted for structures and 3×3 for energies, which are extrapolated from a Gaussian smearing of 0.2 eV. Each energy had a search for lower electronic states. rev-vdW-DF2's also tested for a magnet, and the other methods have spin only where it found one. Wavenumbers are with the slab held still, so by the reduced mass the stretch of a bond to one of its atoms is too low, by up to about half where that atom is much the lighter. Reactants and products are each at their lowest found, and apart, from runs that aren't among those timed here. Free molecules and solids were relaxed in rev-vdW-DF2 too, in cells and meshes of their own, and each method has one cutoff for them and the slab. Atoms count as bonded within 1.22 times the sum of their covalent radii plus 0.1 Å, and hollows of different stacking aren't told apart.", "search": "The learned potential PET-MAD began 18 scans and 40 guesses with the bonds half made, and refined the lowest, which it also tried at 24 other places. Another learned potential climbed from 32 copies of the lowest tops. DFT tried 2 of the lowest paths, and a lower one may exist. Moves between sites and conformers are taken to be faster than the step. One calculator jumped between all these structures, which is the likely cause of any warning on its trajectory's energy.", "known_errors": ["Against 15 barriers of small molecules on Ru, Rh, Ir and NiAl, derived from measurements (three are those of functionals that match molecular beams, one of them RPBE), the mean absolute error was 0.41 eV (46% of the mean size) in rev-vdW-DF2, 0.50 (55%) in r²SCAN+rVV10, 0.35 (39%) in optB88-vdW and 0.16 (18%) in RPBE. On average rev-vdW-DF2 put the 7 from the gas 0.56 eV (77%) too low, the 5 splittings on the surface 0.29 eV (31%) too low and the 3 recombinations 0.28 eV (22%) too high. In rev-vdW-DF2, 29 differences between them of over 0.2 eV (0.87 on average) were 58% off, and 86% had the right sign. So rev-vdW-DF2 missed our pass mark (0.2 eV and 25%, with differences under 50% off and 85% right in sign). RPBE met it. Trends between faces are barely tested. No measured case had a halogen, a precursor or a large ligand, or was on Mo or a silicide.", "A random 162 steps were searched again on PET-MAD alone, about three times as hard and from another seed. In rev-vdW-DF2 its top was over 0.1 eV lower (about 14% of a typical barrier) in 24, and that much higher in 11. Only 10 of the lower ones were converged saddles that lead to the products, and those were at most 0.5 eV lower.", "As a test of the program alone, VASP made r²SCAN+rVV10 single points on the same structures for 1099 steps of smaller fragments without spin. Its barriers differed from our DFT code's by a mean 0.004 eV (0.6% of their mean size), and by at most 0.03."], "outcome": "The top is a saddle that was converged on DFT's forces, with a negative curvature along its mode. DFT relaxations from its two sides gave the structures before and after it. Those could stop at 0.05 eV/Å, so either may be a shelf and no true minimum.", "top_above_the_reactants_eV": {"rev-vdW-DF2": 0.69, "r²SCAN+rVV10": 0.67, "optB88-vdW": 0.74, "RPBE": 0.92, "range": "0.25 eV, 33% of their mean size (0.07 eV without RPBE)"}, "top_above_the_free_molecule_eV": {"rev-vdW-DF2": -1.09, "r²SCAN+rVV10": -1.23, "optB88-vdW": -0.96, "RPBE": 0.08, "range": "1.31 eV, 156% of their mean size (0.27 eV without RPBE)", "signs": "differ, but only by RPBE's"}, "reaction_energy_eV": {"rev-vdW-DF2": 0.42, "r²SCAN+rVV10": 0.4, "optB88-vdW": 0.44, "RPBE": 0.66, "range": "0.26 eV, 54% of their mean size (0.04 eV without RPBE)", "signs": "agree"}, "rates": {"about": "By transition-state theory, at kT/h over the highest in free energy of the top and the two sides, with no tunnelling, diffusion or count of equivalent paths. Where two fragments meet, a constant is per site, and is to be multiplied by both coverages. The adsorbate's atoms vibrate harmonically on a rigid slab, with imaginary modes and those under 50 cm⁻¹ raised to that, which understates the entropy of what is loosely bound.", "°C": [200, 300, 400], "forward": {"rev-vdW-DF2_zero_point_change_to_the_top_eV": -0.12, "rev-vdW-DF2_prefactor_over_the_top_at_300_°C_per_s": "1.4e+12", "log10_rate_constant_per_s": {"rev-vdW-DF2": [6.1, 7.2, 7.9], "r²SCAN+rVV10": [6.4, 7.4, 8.1], "optB88-vdW": [5.6, 6.8, 7.6], "RPBE": [3.7, 5.2, 6.2], "range": [2.7, 2.2, 1.9], "range_without_RPBE": [0.8, 0.6, 0.5]}}, "backward": {"rev-vdW-DF2_zero_point_change_to_the_top_eV": 0.01, "rev-vdW-DF2_prefactor_over_the_top_at_300_°C_per_s": "4.9e+12", "log10_rate_constant_per_s": {"rev-vdW-DF2": [9.7, 10.2, 10.6], "r²SCAN+rVV10": [9.7, 10.3, 10.6], "optB88-vdW": [9.4, 10.0, 10.4], "RPBE": [9.8, 10.3, 10.7], "range": [0.4, 0.3, 0.3], "range_without_RPBE": [0.3, 0.3, 0.2]}}, "from_the_gas": {"about": "Of an ideal gas that is trapped at every collision, and then either leaves or takes this step, on 15 sites a nm².", "collisions_per_site_and_s_at_10_Pa": [13000.0, 12000.0, 11000.0], "log10_chance_per_collision": {"rev-vdW-DF2": [0.0, 0.0, 0.0], "r²SCAN+rVV10": [0.0, 0.0, 0.0], "optB88-vdW": [0.0, 0.0, 0.0], "RPBE": [-5.7, -5.6, -5.5], "range": [5.7, 5.6, 5.5], "range_without_RPBE": [0.0, 0.0, 0.0]}}}, "in_rev-vdW-DF2": {"apart": {"CH3CCH*": "C to 1 Ru and 1 Si; C to 2 Ru", "CH2CCH*": "C to 1 Ru and 1 Si (×2); C to 1 Ru", "H*": "H to 1 Ru"}, "along_the_path": {"before": {"eV_against_the_top_on_the_structures_mesh": -0.68, "parting_C4–H6_Å": 1.1, "bonded": "C to 1 Ru and 1 Si (×2)"}, "top": {"eV_against_the_top_on_the_structures_mesh": 0.0, "parting_C4–H6_Å": 1.69, "bonded": "C to 1 Ru and 1 Si (×2); C to 1 Ru; H to 1 Ru"}, "after": {"eV_against_the_top_on_the_structures_mesh": -0.13, "parting_C4–H6_Å": 2.28, "bonded": "C to 1 Ru and 1 Si (×2); C to 1 Ru; H to 1 Ru"}}, "at_the_top": {"bonds_to_the_slab_Å": {"C1–Si(s)": [1.91], "C1–Ru(s)": [2.21], "C3–Si(s)": [1.87], "C3–Ru(s)": [2.27], "C4–Ru(s)": [2.31], "H6–Ru(s)": [1.63]}, "own_bonds_Å": {"C1–H2": 1.1, "C1–C3": 1.43, "C3–C4": 1.47, "C4–H5": 1.1, "C4–H7": 1.1}, "bader_charge_e": -1.55, "bader_charges_e": {"C1": -0.78, "H2": 0.05, "C3": -0.76, "C4": -0.1, "H5": 0.03, "H6": -0.03, "H7": 0.04}, "work_function_eV": {"clean": 5.14, "with_it": 4.61}, "d_band_centre_of_the_bonded_atoms_when_clean_eV": -1.33, "largest_move_of_a_slab_atom_Å": 0.32, "wavenumbers_cm-1": "689i 208 282 337 377 399 469 528 623 752 793 988 1046 1071 1163 1275 1412 1940 2963 3035 3039", "structure_Å": "C1 0.00 0.00 1.55; H2 0.11 -0.60 2.46; C3 0.79 1.16 1.31; C4 1.93 1.70 2.07; H5 2.32 1.02 2.84; H6 3.54 1.89 1.61; H7 1.78 2.71 2.47; Si(s) -1.34 -0.32 0.23; Ru(s) 1.33 -0.51 -0.13; Si(s) 0.11 2.20 -0.08; Ru(s) 3.03 1.94 0.06"}}, "notes": ["No barrier was sought between the gas and its adsorbed state."], "run_times": ["a search for a fragment's poses with the learned potential PET-MAD (71 atoms): 387 s on 16 vCPUs (AMD EPYC).", "a search for a step's saddles with the learned potential PET-MAD (71 atoms): 754 s on 16 vCPUs (AMD EPYC).", "rev-vdW-DF2 search for a saddle and its ends in our DFT code, with the learned potential PET-MAD choosing the steps (71 atoms): 469 s on 16 vCPUs (AMD EPYC).", "rev-vdW-DF2 relaxation of a slab in our DFT code (64 atoms): 22 s on 16 vCPUs (AMD EPYC).", "rev-vdW-DF2 single point on a slab in our DFT code, with a search for lower electronic states, 3 runs (64 to 71 atoms): 13 to 302 s each on 16 vCPUs (AMD EPYC).", "r²SCAN+rVV10 single point on a slab in our DFT code, with a search for lower electronic states, 2 runs (64 to 71 atoms): 57 to 123 s each on 16 vCPUs (AMD EPYC).", "optB88-vdW single point on a slab in our DFT code, with a search for lower electronic states, 2 runs (64 to 71 atoms): 25 to 40 s each on 16 vCPUs (AMD EPYC).", "RPBE single point on a slab in our DFT code, with a search for lower electronic states, 2 runs (64 to 71 atoms): 15 to 32 s each on 16 vCPUs (AMD EPYC).", "searches for saddles and their ends with a learned potential, and not DFT (71 atoms): 18 s on one shared H100.", "rev-vdW-DF2 force constants of an adsorbate by finite differences in our DFT code, 2 runs (71 atoms): 284 s each on 16 vCPUs (AMD EPYC)."]}